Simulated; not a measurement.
{"formula": "SrTiO3", "space_group": "R-3c", "property": "relaxed structure and formation energy", "method": {"name": "r²SCAN", "program": "dft", "known_error": "On oxides and halides in our tests, it missed measured formation enthalpies by 0.07 eV per atom and volumes by 1% on average. Its competing phases and elements may have used any of our builds. Put on one zero, their energies agreed within 0.13 meV per atom in nine of ten, but about one magnetic run in fifty ended in another state."}, "notes": ["A learned potential took the relaxation's first steps, and DFT finished it. No distortion of lower symmetry was looked for, except any that an order of spins or orbitals brings, so the crystal may be unstable against one.", "The hull is built from a list of measured and predicted phases of these elements, in the same method. Most of those were relaxed by a learned potential and then loosely by DFT, which in a few left the potential's cell as it was.", "In our tests the cohesive energies of 22 transition metals missed by 0.4 eV per atom on average, and a compound carries its elements' errors in proportion.", "The formation energy is relative to fcc Sr (ferromagnetic in r²SCAN, unlike the real metal; the moments lower that metal by about 8 meV per Sr atom), ω-Ti (lower in r²SCAN than its usual form) and O₂ molecules.", "The gap in r²SCAN is typically 20 to 30% too narrow, by our tests."], "structure": {"cell": {"a": 5.526, "c": 13.518}, "sites": [["Sr", "6a", 0, 0, 0.25], ["Ti", "6b", 0, 0, 0], ["O", "18e", 0.4815, 0, 0.25]], "relaxed_in": "r²SCAN", "before_relaxation": {"source": "a calculated one from the Open Quantum Materials Database", "space_group": "R-3c", "cell": {"a": 5.545, "c": 13.539}, "sites": [["Sr", "6a", 0, 0, 0.25], ["Ti", "6b", 0, 0, 0], ["O", "18e", 0.4711, 0, 0.25]]}}, "values": {"formation_energy_eV_per_atom": -3.454, "energy_above_hull_meV_per_atom": 0, "cohesive_energy_eV_per_atom": 6.45, "band_gap_eV": 2.32, "gap_is_direct": true, "least_direct_gap_eV": 2.32, "density_g_per_cm3": 5.11, "volume_Å3_per_atom": 11.92, "magnetic_order": "none", "dimensions_of_bonding": 3, "is_polar": false, "nearest_neighbours_Å": {"Ti–O": 1.96, "Sr–O": 2.66}, "neighbours": {"Sr": "12 O (3 at 2.66, 6 at 2.76 and 3 at 2.87 Å) [SrO₁₂ cuboctahedron]", "Ti": "6 O at 1.96 Å [TiO₆ octahedron]", "O": "2 Ti at 1.96 Å (174° apart) and 4 Sr (1 at 2.66, 2 at 2.76 and 1 at 2.87 Å)"}, "shortest_distances_of_other_pairs_Å": {"Sr–Ti": 3.38, "Sr–Sr": 3.91, "Ti–Ti": 3.91}, "lowest_mixture_of_other_formulas": [{"formula": "Sr4Ti3O10", "space_group": "I4/mmm", "share_of_atoms": 0.68, "formation_energy_eV_per_atom": -3.413, "structure_is_from": "the Materials Project"}, {"formula": "SrTi2O5", "space_group": "C2", "share_of_atoms": 0.32, "formation_energy_eV_per_atom": -3.394, "structure_is_by_analogy": true}], "energy_above_that_mixture_meV_per_atom": -47}, "measured": ["Measured at an unlisted temperature, in space group Pm-3m: a = 3.905 Å (Longo et al., Physical Chemistry Chemical Physics, 2010; COD 7212245). The relaxed volume is 0.1% larger. The relaxed crystal is less symmetric than the measured one: its atoms are displaced by up to 0.10 Å. The measured crystal has half as many atoms in its primitive cell.", "The measured enthalpy of formation is −3.463 eV per atom, at room temperature, for the crystal whose published structure has space group Pm-3m (quoted by Friedrich et al., arXiv:1811.08952, 2018).", "The measured band gap is 3.25 eV, at an unstated temperature, for the crystal whose published structure has space group Pm-3m (quoted by Ricca and Aschauer, arXiv:2202.01073, 2022).", "The measured least direct gap is 3.77 eV, at 300 K, by spectroscopic ellipsometry, on a single crystal, for the crystal whose published structure has space group Pm-3m (Rössle et al., arXiv:1309.1245, 2013).", "The measured zero-point shift of the gap is −336 meV, from extrapolating the gap's dependence on temperature, for the crystal whose published structure has space group Pm-3m (quoted by Miglio et al., arXiv:2011.12765, 2020).", "The measured positron lifetime in the perfect crystal is 149 ps, corrected for trapping at vacancies by a simple model, at room temperature, by positron annihilation lifetime spectroscopy, on a Nb-doped single crystal, for the crystal whose published structure has space group Pm-3m (Mackie et al., arXiv:0810.4264, 2008).", "The measured positron lifetime in a vacancy of Ti is about 181 ps, for a Ti vacancy, by the paper's assignment, by positron annihilation lifetime spectroscopy, on a single crystal, for the crystal whose published structure has space group Pm-3m (quoted by Keeble et al., arXiv:0906.5558, 2009).", "The measured bulk modulus is 177 GPa, by resonant ultrasound spectroscopy, on a single crystal, for the crystal whose published structure has space group Pm-3m (Theuss et al., arXiv:2303.03473, 2023).", "The measured isotropic shear modulus is 112.8 GPa, at room temperature, by pulse-echo ultrasonics, on a polycrystal, for the crystal whose published structure has space group Pm-3m (Carpenter et al., American Mineralogist, 2007).", "The measured isotropic Young's modulus is 285 GPa, at room temperature, for the crystal whose published structure has space group Pm-3m (quoted by Cordero et al., arXiv:2212.11564, 2022).", "The measured melting point is 2352 K, by differential thermal analysis, for the crystal whose published structure has space group Pm-3m (Guguschev et al., arXiv:1310.2117, 2013).", "The measured standard entropy is 21.83 J/(K·mol of atoms), from galvanic measurements, for the crystal whose published structure has space group Pm-3m (quoted by Guguschev et al., arXiv:1310.2117, 2013).", "The measured linear thermal expansion is 9.9 × 10⁻⁶/K, on heating from room temperature, by x-ray diffraction, on a single-crystal substrate, for the crystal whose published structure has space group Pm-3m (Sri Gyan et al., arXiv:2211.02033, 2022).", "The measured thermal conductivity of the lattice is 11 W/(m K), at 300 K, by a one-heater, two-thermometer technique, on a single crystal, for the crystal whose published structure has space group Pm-3m (Martelli et al., arXiv:1802.05868, 2018).", "The measured highest infrared-active phonon that isn't an LO mode is 546 cm⁻¹, at room temperature, by infrared reflectivity, on a bulk crystal, for the crystal whose published structure has space group Pm-3m (Xu et al., Nature Communications, 2024).", "The measured static permittivity is 316.3, at room temperature, by microwave cavity resonance, on a single crystal, for the crystal whose published structure has space group Pm-3m (Zhao et al., arXiv:2008.07088, 2020).", "The measured electronic permittivity is 5.1, for light of 0.9 eV, at 300 K, by ellipsometry, on a single crystal, for the crystal whose published structure has space group Pm-3m (Rössle et al., arXiv:1309.1245, 2013).", "The measured refractive index is 2.264, for light of 2,000 nm, by minimum deviation in a prism, on a single crystal, for the crystal whose published structure has space group Pm-3m (Bond, Journal of Applied Physics, 1965).", "The measured electron mobility is about 7 cm²/(V s), at 300 K, by the Hall effect, on La-doped films, for the crystal whose published structure has space group Pm-3m (Cain et al., Applied Physics Letters, 2013).", "The measured isotropic chemical shift of its O atoms is 465 ppm, relative to liquid water, by NMR, on a powder, for the crystal whose published structure has space group Pm-3m (quoted by Pechkis et al., arXiv:0908.1779, 2009).", "The measured isotropic chemical shift of its Sr atoms is 63.4 ppm, relative to aqueous SrCl₂, by strontium-87 NMR, for the crystal whose published structure has space group Pm-3m (Faucher, thesis, 2016).", "The measured isotropic chemical shift of its Ti atoms is −843 ppm, relative to liquid TiCl₄, by NMR, for the crystal whose published structure has space group Pm-3m (quoted by Li et al., arXiv:2307.15312, 2023).", "The measured heat of fusion is 25 ± 5 kJ per mole of atoms, at 2,352 K, by differential thermal analysis, on a single crystal, for the crystal whose published structure has space group Pm-3m (Guguschev et al., arXiv:1310.2117, 2013).", "The measured binding energy of the core level of its Sr atoms is 130.54 eV, for the 3d5/2 line, counted from the valence band's top, by x-ray photoemission, on a Nb-doped single crystal, for the crystal whose published structure has space group Pm-3m (Chambers et al., arXiv:1006.1378, 2010).", "The measured binding energy of the core level of its Ti atoms is 455.95 eV, for the 2p3/2 line, counted from the valence band's top, by x-ray photoemission, on a Nb-doped single crystal, for the crystal whose published structure has space group Pm-3m (Chambers et al., arXiv:1006.1378, 2010).", "The measured activation energy for migration of its O atoms is 0.6 eV, for the hopping of isolated oxygen vacancies, from anelastic relaxation spectra, for the crystal whose published structure has space group Pm-3m (quoted by Cordero et al., arXiv:2410.08767, 2024).", "A measured enthalpy of formation is usually for about 298 K, and from the elements in their standard states. It includes zero-point motion and the heat that the compound and its elements take up from 0 K, which a calculated formation energy leaves out.", "A measured gap includes the effects of vibrations and of spin–orbit coupling, which usually narrow it, and an optical one is lower again by the exciton's binding. Where the gap is indirect, a value that isn't said to be direct or indirect may be the lowest direct gap.", "Measured on SrTiO3 (perovskite): band gap 3.2 eV (approximate value).", "Measured on SrTiO3 (perovskite, Pm-3m): band gap 3.26 eV.", "Measured on SrTiO3 (perovskite): band gap 3.2 eV (n-type anode, band-gap light photon energy).", "Measured on SrTiO3 (Pm-3m): density 5.13 g/cm³ (synthetic).", "Measured on SrTiO3 (Pm-3m): density 5.13 g/cm³ (specific gravity).", "Measured on SrTiO3 (perovskite, Pm-3m): formation enthalpy -397 kcal/mol (298 K).", "Measured on SrTiO3 (Pm-3m): formation enthalpy -1671 kJ/mol (298 K, Kubaschewski's thermochemical tables).", "Measured on SrTiO3 (Pm-3m): formation enthalpy -398.9 kcal/mol.", "Measured on SrTiO3 (cubic perovskite, Pm-3m): smallest direct gap 3.77 eV (single crystal, 300 K, spectroscopic ellipsometry).", "Measured on SrTiO3 (cubic perovskite, Pm-3m): smallest direct gap 3.75 eV (Γ-Γ).", "Measured on SrTiO3 (Pm-3m): volume 11.91 Å³/atom (diffraction).", "Measured on SrTiO3 (Pm-3m): volume 11.85 Å³/atom (diffraction)."], "notes_on_the_results": {"notes": ["Through its 12 O, Sr shares faces with 6 Sr and 8 Ti, and corners with 12 Sr. Through its 6 O, Ti shares faces with 8 Sr, and corners with 6 Ti (Ti–O–Ti 174°).", "Another structure of this formula, one from the Materials Project in space group I4/mcm, is level with the crystal, and has nearly the same volume.", "No moments survive from a start with parallel spins.", "The band gap is direct, at Γ."]}, "run_times": {"relaxation_and_ground_state": ["The learned potential PET-MAD, first guess at the structure, which DFT may not use (10 atoms): 9 s on 4 vCPUs (AMD EPYC).", "r²SCAN single point (10 atoms, 4×4×4 k-mesh, spin-polarised): 6 s on 4 vCPUs (AMD EPYC).", "r²SCAN relaxation (10 atoms, 4×4×4 k-mesh, 6 steps): 8 s on 4 vCPUs (AMD EPYC).", "r²SCAN relaxation (10 atoms, 7×7×7 k-mesh, 2 steps): 5 s on 16 vCPUs (AMD EPYC).", "r²SCAN single point with band energies, 2 runs (10 atoms, 4×4×4 k-mesh): 4 s (bands at 3 k-points) and 6 s (bands at 60 k-points) on 4 vCPUs (AMD EPYC).", "Together these used 3.5 vCPU-minutes."]}}